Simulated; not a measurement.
{"formula": "Ba3CdTc2O9", "space_group": "P-3m1", "property": "relaxed structure and formation energy", "method": {"name": "r²SCAN", "program": "dft", "known_error": "On oxides and halides in our tests, it missed measured formation enthalpies by 0.07 eV per atom and volumes by 1% on average. Its competing phases and elements may have used any of our builds. Put on one zero, their energies agreed within 0.13 meV per atom in nine of ten, but about one magnetic run in fifty ended in another state."}, "notes": ["A learned potential took the relaxation's first steps, and DFT finished it. No distortion of lower symmetry was looked for, except any that an order of spins or orbitals brings, so the crystal may be unstable against one.", "The hull is built from a list of measured and predicted phases of these elements, in the same method. Most of those were relaxed by a learned potential and then loosely by DFT, which in a few left the potential's cell as it was.", "In our tests the cohesive energies of 22 transition metals missed by 0.4 eV per atom on average, and a compound carries its elements' errors in proportion.", "The density takes Tc's mass number as 98.", "A label such as Ba1 counts that element's sites, in the structure's order.", "The formation energy is relative to bcc Ba, hcp Cd, hcp Tc and O₂ molecules.", "Our list of phases has no other structure of this formula, so none was compared.", "Technetium has no stable isotope, so this crystal is radioactive.", "Its gap is called direct or indirect in the zone of the magnetic cell, which is twice as large as the crystal's primitive cell and folds its bands.", "r²SCAN can choose the wrong magnetic order, or give one to a crystal that really has none."], "caution": "Some of these results are doubtful; see the notes after them.", "values": {"formation_energy_eV_per_atom": -2.297, "energy_above_hull_meV_per_atom": 0, "cohesive_energy_eV_per_atom": 5.31, "band_gap_eV": 0.17, "gap_is_direct": false, "least_direct_gap_eV": 0.18, "density_g_per_cm3": 6.87, "volume_Å3_per_atom": 13.92, "magnetic_order": "antiferromagnetic", "kind_of_order_is_decided_in_this_method": false, "net_moment_μB_per_formula_unit": 0.0, "dimensions_of_bonding": 3, "is_polar": false, "nearest_neighbours_Å": {"Tc–O": 1.91, "Cd–O": 2.24, "Ba–O": 2.87}, "neighbours": {"Ba1": "12 O (6 at 2.87 and 6 at 2.90 Å) [BaO₁₂ cuboctahedron]", "Ba2": "12 O (6 at 2.91, 3 at 2.94 and 3 at 2.95 Å) [BaO₁₂ cuboctahedron]", "Cd": "6 O at 2.24 Å [CdO₆ octahedron]", "Tc": "6 O (3 at 1.91 and 3 at 2.03 Å) [TcO₆ octahedron]", "O1": "2 Tc at 2.03 Å (180° apart) and 4 Ba (2 at 2.90 and 2 at 2.94 Å)", "O2": "1 Tc at 1.91 Å, 1 Cd at 2.24 Å (Tc–O–Cd 178°) and 4 Ba (1 at 2.87, 2 at 2.91 and 1 at 2.95 Å)"}, "shortest_distances_of_other_pairs_Å": {"Ba–Tc": 3.54, "Ba–Cd": 3.55}, "lowest_mixture_of_other_formulas": [{"formula": "Ba2TcO5", "space_group": "Pnma", "share_of_atoms": 0.533, "formation_energy_eV_per_atom": -2.466, "structure_is_by_analogy": true}, {"formula": "BaTcO3", "space_group": "P6_3/mmc", "share_of_atoms": 0.333, "formation_energy_eV_per_atom": -2.416, "structure_is_from": "the Materials Project"}, {"formula": "CdO", "space_group": "Fm-3m", "share_of_atoms": 0.133, "formation_energy_eV_per_atom": -1.257, "structure_is_from": "the Materials Project"}], "energy_above_that_mixture_meV_per_atom": -9}, "structure": {"cell": {"a": 5.804, "c": 7.158}, "sites": [["Ba", "1a", 0, 0, 0], ["Ba", "2d", "1/3", "2/3", 0.3376], ["Cd", "1b", 0, 0, 0.5], ["Tc", "2d", "1/3", "2/3", 0.8403], ["O", "3e", 0.5, 0, 0], ["O", "6i", 0.1782, 0.8218, 0.6875]], "relaxed_in": "r²SCAN", "before_relaxation": {"source": "a calculated one from the Alexandria database", "space_group": "P-3m1", "cell": {"a": 5.859, "c": 7.232}, "sites": [["Ba", "1a", 0, 0, 0], ["Ba", "2d", "1/3", "2/3", 0.3441], ["Cd", "1b", 0, 0, 0.5], ["Tc", "2d", "1/3", "2/3", 0.8472], ["O", "3e", 0.5, 0, 0], ["O", "6i", 0.1784, 0.8216, 0.6891]]}}, "notes_on_the_results": {"notes": ["Through its 12 O, Ba1 shares faces with 6 Ba, 2 Cd and 6 Tc, and corners with 12 Ba. Through its 12 O, Ba2 shares faces with 6 Ba, 3 Cd and 5 Tc, and corners with 12 Ba. Through its 6 O, Cd shares faces with 8 Ba, and corners with 6 Tc. Through its 6 O, Tc shares faces with 8 Ba, and corners with 3 Cd and 3 Tc (Tc–O–Tc 180°).", "The relaxed crystal is itself among the listed phases, one from Alexandria.", "The magnetic order is in doubt, since the runs that ranked the orders may have filled the orbitals differently.", "In its magnetic order, a distortion strains the crystal by up to 1.5% and shifts atoms by up to 0.02 Å, which is averaged out in the structure that is given. Before that averaging, Tc has 6 O at 1.87 to 2.05 Å.", "Without a U, the gap in r²SCAN of a compound with moments on an open d shell can be several times too narrow."]}, "run_times": {"relaxation_and_ground_state": ["The learned potential PET-MAD, first guess at the structure, which DFT may not use (15 atoms): 26 s on 4 vCPUs (AMD EPYC).", "r²SCAN single point, 10 runs (15 atoms): from 12 s (100 k-points, light settings) to 43 s (72 k-points, spin-polarised, light settings) on 4 vCPUs (Intel Xeon), summing to 3.8 min.", "r²SCAN single point, 11 runs (spin-polarised): from 5 s (30 atoms, 50 k-points, light settings) to 50 s (30 atoms, 144 k-points) on 16 vCPUs, summing to 3.1 min.", "r²SCAN relaxation, 6 runs: from 21 s (15 atoms, 243 k-points, 7 steps) to 3.8 min (30 atoms, 108 k-points, spin-polarised, 8 steps) on 16 vCPUs, summing to 7.1 min.", "r²SCAN single point with band energies, 3 runs (30 atoms, 144 k-points, spin-polarised): from 30 s (bands at 61 k-points) to 1.8 min (bands at 103 k-points) on 16 vCPUs, summing to 3.3 min.", "Together these used 3.9 vCPU-hours."]}}